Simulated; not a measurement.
{"material": "amorphous Ti₀.₉Si₀.₁O₂ on 4H-SiC", "family": "amorphous insulators on GaN and silicon carbide", "design": {"channel": "4H-SiC", "host": "Ti", "guest": "Si", "share": 0.1, "nitrogen": 0}, "what": "one cell of amorphous Ti₀.₉Si₀.₁O₂", "formula": "Ti32O72Si4", "method": "Quenched from the melt with the learned potential PET-MAD, which also gave the vibrations, and relaxed with its cell in r²SCAN (our DFT code). The gap with vibrations is from one snapshot, so its difference from the gap at rest is noisy. A gap is at Γ. It passes over one filled level for every 20 anions, and up to as many empty ones that are spread over fewer than ten atoms. The number of empty levels that are passed over is 0 in r²SCAN, 0 in HSE06, and in dielectric-dependent PBE0 0 at rest and 2 in the snapshot. So those four gaps may not all end on the same level. With no empty level passed over in each, and the same filled ones, the gaps would be 3.40, 4.60, 5.42 and 5.27 eV. Our DFT code is version 0.2.0, and VASP is version 6.6.1, in our patched build r10. PET-MAD gives forces in two ways, as the gradient of its energy and by a quicker direct prediction, which needn't agree with it. This cell was quenched with the gradient, and the glasses in the method's own check against measurements with the direct forces. The optical permittivity is from r²SCAN in VASP.", "check_against_measurements": {"summary": "Barriers for holes were compared with 18 photoemission values from three groups, mostly of simple oxides on GaN. A change of insulator within one group's values was 0.63 eV off, against 1.03 eV for predicting no change, but among the metal oxides alone it was hardly better than predicting no change. Barriers for electrons failed the same check (1.6 eV off, no better than no change), and oxynitrides, the interface's own dipole and the other properties are unchecked.", "properties": {"barrier for holes": {"bar": "missed, with an error in a change of 0.63 eV, where 0.5 was allowed and predicting no change gives 1.03", "least_change_taken_as_resolved": "0.65 eV"}}, "failed": {"barrier for electrons": "an error in a change of 1.63 eV, against a bar of 0.50 and 1.60 for predicting no change"}}, "known_limit": "Against 12 measured cases on GaN and SiC, ten of this method's conduction edges were within about 0.8 eV, as often high as low. MgO's was about 3 eV too low, and that of an oxide of Al and Ti 1.5 eV too high. So a change in the barrier for electrons between insulators was no better than predicting none.", "caveats": ["By our own rule, a cell is partly crystallised if its cations' strongest Bragg peak is over half a perfect crystal's. Glassy ones have 0.15 to 0.4 of it, and some lie between.", "The hybrid's gaps of these glasses can miss those of real films by about 2 eV either way. Silica's is 9.9 eV against a measured 8.9 (Afanas'ev and Stesmans, 2000), and MgO's barriers on GaN are 2.3 eV for holes and 0.1 for electrons, against a measured 1.2 and 2.8 (Supardan and colleagues, 2019)."], "quench_ps": 14.4, "partly_crystallised": false, "density_g_cm3": 2.877, "optical_permittivity_zz": 3.914, "gap_ev": {"r2scan": 3.405, "hse06": 4.598, "dielectric_dependent_pbe0": 5.418, "dielectric_dependent_pbe0_with_vibrations": 5.493}, "cations": {"Si": {"anions_around": 4.0, "median_bond_angstrom": 1.625}, "Ti": {"anions_around": 5.094, "median_bond_angstrom": 1.884}}, "largest_force_left_ev_angstrom": 0.021, "structure_from_learned_potential": {"lattice_angstrom": [[11.696, 0.0, 0.0], [0.0, 11.696, 0.0], [0.0, 0.0, 11.696]], "sites_fractional": [["Ti", 0.6629, 0.9913, 0.7144], ["Si", 0.8348, 0.9277, 0.528], ["Ti", 0.0507, 0.3356, 0.4292], ["O", 0.8648, 0.497, 0.9639], ["Ti", 0.0412, 0.3288, 0.1502], ["O", 0.527, 0.6349, 0.0416], ["Ti", 0.3907, 0.6007, 0.9682], ["O", 0.7232, 0.2191, 0.1228], ["O", 0.8603, 0.0358, 0.9994], ["O", 0.2601, 0.8877, 0.8831], ["O", 0.9168, 0.6562, 0.1267], ["Ti", 0.9428, 0.0607, 0.3169], ["O", 0.1272, 0.0755, 0.8462], ["O", 0.4299, 0.6996, 0.5812], ["O", 0.5157, 0.6092, 0.3773], ["O", 0.8767, 0.4048, 0.184], ["O", 0.1962, 0.2944, 0.4773], ["O", 0.5197, 0.9001, 0.6964], ["Si", 0.404, 0.6676, 0.4498], ["Ti", 0.5384, 0.2526, 0.5868], ["Si", 0.0041, 0.502, 0.9406], ["Ti", 0.5555, 0.618, 0.2109], ["O", 0.4936, 0.7966, 0.8717], ["O", 0.4536, 0.2611, 0.1136], ["Ti", 0.8184, 0.5333, 0.1231], ["O", 0.8685, 0.3475, 0.4049], ["O", 0.1117, 0.8339, 0.0719], ["Ti", 0.1685, 0.1693, 0.9602], ["Ti", 0.1559, 0.9493, 0.7579], ["O", 0.7258, 0.9037, 0.4413], ["O", 0.8409, 0.9707, 0.237], ["O", 0.6359, 0.6637, 0.701], ["O", 0.4168, 0.6049, 0.8129], ["O", 0.3265, 0.359, 0.2975], ["O", 0.357, 0.7668, 0.3694], ["Ti", 0.4449, 0.2397, 0.8668], ["O", 0.2208, 0.0475, 0.0465], ["Ti", 0.0121, 0.3525, 0.6992], ["O", 0.4477, 0.3557, 0.483], ["Ti", 0.8126, 0.3791, 0.5526], ["Ti", 0.8648, 0.179, 0.0376], ["O", 0.4725, 0.1544, 0.4771], ["O", 0.3177, 0.9615, 0.6999], ["O", 0.8157, 0.2665, 0.9178], ["O", 0.7043, 0.6051, 0.2114], ["Ti", 0.6016, 0.3229, 0.1281], ["Ti", 0.4267, 0.0192, 0.5792], ["O", 0.8911, 0.8169, 0.9324], ["O", 0.8803, 0.8179, 0.5988], ["O", 0.3236, 0.5535, 0.4374], ["O", 0.1019, 0.0051, 0.6211], ["Ti", 0.2249, 0.074, 0.2052], ["O", 0.6481, 0.3398, 0.2781], ["O", 0.0498, 0.8364, 0.7686], ["O", 0.2855, 0.1106, 0.5358], ["O", 0.0063, 0.4228, 0.5577], ["O", 0.019, 0.1798, 0.4421], ["O", 0.4432, 0.9358, 0.4591], ["O", 0.5635, 0.1009, 0.6453], ["O", 0.3329, 0.4696, 0.0324], ["O", 0.4839, 0.4739, 0.2073], ["Ti", 0.3378, 0.2307, 0.4265], ["O", 0.1988, 0.2522, 0.1346], ["O", 0.7725, 0.1371, 0.3539], ["Ti", 0.8992, 0.7884, 0.7515], ["Ti", 0.7069, 0.994, 0.3165], ["Ti", 0.7191, 0.3851, 0.9127], ["O", 0.3219, 0.1382, 0.3045], ["O", 0.0651, 0.4451, 0.053], ["O", 0.3218, 0.7247, 0.033], ["O", 0.2939, 0.2564, 0.9175], ["O", 0.0221, 0.2231, 0.0099], ["O", 0.4477, 0.0874, 0.8566], ["Ti", 0.7919, 0.2789, 0.2809], ["Ti", 0.1305, 0.1399, 0.5582], ["Ti", 0.2596, 0.872, 0.0423], ["O", 0.7854, 0.0197, 0.62], ["O", 0.6647, 0.8627, 0.0315], ["O", 0.0898, 0.0407, 0.2639], ["O", 0.0506, 0.6324, 0.9335], ["O", 0.082, 0.3854, 0.288], ["O", 0.5616, 0.9806, 0.2683], ["O", 0.93, 0.2017, 0.2045], ["O", 0.7724, 0.5255, 0.58], ["O", 0.1045, 0.2329, 0.6805], ["O", 0.4249, 0.93, 0.0175], ["Ti", 0.3327, 0.3502, 0.1358], ["Ti", 0.9937, 0.7443, 0.0242], ["Si", 0.744, 0.5764, 0.7057], ["Ti", 0.52, 0.8103, 0.0367], ["O", 0.6795, 0.0411, 0.8569], ["O", 0.4621, 0.2893, 0.7219], ["O", 0.7033, 0.4711, 0.7866], ["O", 0.0405, 0.4342, 0.8273], ["O", 0.305, 0.9309, 0.2091], ["O", 0.6819, 0.4457, 0.0591], ["Ti", 0.4112, 0.937, 0.837], ["Ti", 0.4953, 0.7132, 0.7242], ["O", 0.5064, 0.7768, 0.2018], ["O", 0.5788, 0.306, 0.9348], ["Ti", 0.4299, 0.8902, 0.3009], ["O", 0.866, 0.3108, 0.6833], ["Ti", 0.7644, 0.9273, 0.9331], ["Ti", 0.4268, 0.4593, 0.3689], ["O", 0.757, 0.8637, 0.7808], ["O", 0.8583, 0.6382, 0.7544], ["O", 0.6754, 0.3085, 0.5523], ["O", 0.9358, 0.9754, 0.4464]]}, "structure_after_r2scan": {"lattice_angstrom": [[11.489, -0.353, 0.021], [-0.353, 12.073, 0.067], [0.021, 0.067, 11.647]], "sites_fractional": [["Ti", 0.6601, 0.9904, 0.7136], ["Si", 0.8277, 0.9299, 0.5251], ["Ti", 0.0532, 0.3349, 0.4263], ["O", 0.8651, 0.4973, 0.9584], ["Ti", 0.055, 0.3361, 0.1414], ["O", 0.5308, 0.6426, 0.0493], ["Ti", 0.3971, 0.6071, 0.9639], ["O", 0.7275, 0.2033, 0.1203], ["O", 0.8733, 0.0406, 0.9901], ["O", 0.2579, 0.8837, 0.8862], ["O", 0.9127, 0.652, 0.1219], ["Ti", 0.9373, 0.0686, 0.3153], ["O", 0.1345, 0.0724, 0.8554], ["O", 0.427, 0.702, 0.5881], ["O", 0.518, 0.609, 0.3903], ["O", 0.8756, 0.4065, 0.1821], ["O", 0.1965, 0.2937, 0.4844], ["O", 0.5217, 0.8889, 0.7095], ["Si", 0.4038, 0.6599, 0.4597], ["Ti", 0.5441, 0.2442, 0.5775], ["Si", 0.0077, 0.5116, 0.9364], ["Ti", 0.5534, 0.6216, 0.2197], ["O", 0.4868, 0.7874, 0.8832], ["O", 0.453, 0.2716, 0.1153], ["Ti", 0.8137, 0.526, 0.1225], ["O", 0.8742, 0.347, 0.4035], ["O", 0.1072, 0.8355, 0.0752], ["Ti", 0.1787, 0.1712, 0.9641], ["Ti", 0.1558, 0.9556, 0.761], ["O", 0.7133, 0.9086, 0.4408], ["O", 0.8266, 0.9824, 0.2347], ["O", 0.6382, 0.6623, 0.6945], ["O", 0.4215, 0.6022, 0.8092], ["O", 0.3292, 0.3529, 0.3082], ["O", 0.3564, 0.7503, 0.3741], ["Ti", 0.4561, 0.2264, 0.8611], ["O", 0.2329, 0.0643, 0.0604], ["Ti", 0.0147, 0.3597, 0.7019], ["O", 0.4539, 0.3514, 0.4884], ["Ti", 0.8208, 0.3871, 0.5515], ["Ti", 0.8722, 0.1789, 0.0351], ["O", 0.4689, 0.1542, 0.4644], ["O", 0.317, 0.9639, 0.7012], ["O", 0.8289, 0.2727, 0.9206], ["O", 0.7003, 0.5908, 0.2138], ["Ti", 0.6117, 0.3018, 0.112], ["Ti", 0.411, 0.026, 0.5717], ["O", 0.885, 0.8164, 0.9316], ["O", 0.8697, 0.823, 0.595], ["O", 0.3221, 0.5434, 0.4563], ["O", 0.094, 0.0142, 0.6297], ["Ti", 0.223, 0.0421, 0.2136], ["O", 0.6513, 0.3363, 0.2625], ["O", 0.0451, 0.8417, 0.7685], ["O", 0.2786, 0.1175, 0.5416], ["O", 0.0109, 0.4208, 0.5566], ["O", 0.0164, 0.1806, 0.4397], ["O", 0.4178, 0.9357, 0.4571], ["O", 0.556, 0.09, 0.635], ["O", 0.3487, 0.4741, 0.0212], ["O", 0.4607, 0.4904, 0.2185], ["Ti", 0.3339, 0.2305, 0.4238], ["O", 0.2076, 0.2912, 0.1191], ["O", 0.7688, 0.1415, 0.3552], ["Ti", 0.8922, 0.7924, 0.748], ["Ti", 0.6966, 0.0023, 0.3186], ["Ti", 0.7324, 0.3851, 0.9058], ["O", 0.2997, 0.1376, 0.3043], ["O", 0.0671, 0.4564, 0.0481], ["O", 0.3116, 0.7144, 0.0369], ["O", 0.3062, 0.2495, 0.9035], ["O", 0.033, 0.2271, 0.0089], ["O", 0.4528, 0.0765, 0.8595], ["Ti", 0.7946, 0.2802, 0.2779], ["Ti", 0.1198, 0.1472, 0.5648], ["Ti", 0.2626, 0.8526, 0.0435], ["O", 0.7851, 0.02, 0.617], ["O", 0.6704, 0.8719, 0.0355], ["O", 0.0738, 0.0313, 0.2532], ["O", 0.0497, 0.642, 0.9291], ["O", 0.0889, 0.3863, 0.2871], ["O", 0.5492, 0.9798, 0.2673], ["O", 0.9341, 0.2101, 0.2012], ["O", 0.7716, 0.5243, 0.5768], ["O", 0.0886, 0.2338, 0.6872], ["O", 0.4252, 0.9204, 0.0239], ["Ti", 0.3482, 0.3713, 0.1421], ["Ti", 0.9883, 0.7448, 0.0205], ["Si", 0.7414, 0.5762, 0.7015], ["Ti", 0.526, 0.81, 0.0443], ["O", 0.6839, 0.0404, 0.8543], ["O", 0.4773, 0.2754, 0.7164], ["O", 0.6969, 0.4742, 0.786], ["O", 0.0478, 0.4496, 0.8225], ["O", 0.297, 0.9083, 0.2152], ["O", 0.6801, 0.4363, 0.0505], ["Ti", 0.4134, 0.9299, 0.8409], ["Ti", 0.5009, 0.7157, 0.7272], ["O", 0.512, 0.7745, 0.2094], ["O", 0.5928, 0.2885, 0.9315], ["Ti", 0.4249, 0.878, 0.3066], ["O", 0.8606, 0.3313, 0.6934], ["Ti", 0.7721, 0.932, 0.93], ["Ti", 0.4234, 0.4588, 0.3831], ["O", 0.7549, 0.8693, 0.7798], ["O", 0.8571, 0.6428, 0.7508], ["O", 0.6861, 0.3, 0.5445], ["O", 0.9311, 0.9793, 0.4418]]}, "run_times": ["r²SCAN and HSE06 on the channel's crystal in our DFT code (8 atoms): 8 s on 16 vCPUs (Intel Xeon).", "melt and quench of the insulator on the channel with PET-MAD, 10 runs (276 atoms): 779 to 1,885 s each on 16 vCPUs (AMD EPYC, Intel Xeon).", "r²SCAN relaxation of the stack in our DFT code, 10 runs (372 atoms): 188 to 739 s each on 16 vCPUs (AMD EPYC, Intel Xeon).", "melt, quench and vibrations of the glass with PET-MAD, on its energy's gradient, 6 runs (108 atoms): 4,303 to 5,772 s each on 4 vCPUs (AMD EPYC).", "r²SCAN relaxation of the glass in our DFT code, 6 runs (108 atoms): 199 to 371 s each on 16 vCPUs (AMD EPYC, Intel Xeon).", "levels of the glass in our DFT code, once with HSE06 and twice with dielectric-dependent PBE0, 6 runs (108 atoms): 349 to 1,099 s each on 16 vCPUs (AMD EPYC, Intel Xeon)."]}